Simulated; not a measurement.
{"formula": "Zr2TiAl", "space_group": "Fm-3m", "property": "plasma frequency and Fermi velocity", "method": {"name": "r²SCAN", "program": "The DFT code and BoltzTraP2 26.3.1", "known_error": "In our tests on 28 metals, its plasma frequencies missed the measured ones by 13% in the median and were mostly too high, most of all in the magnets Fe and FeSn, at 1.7 and 2.6 times the measured."}, "notes": ["BoltzTraP2 interpolated the bands from 104 irreducible k-points. The sums over the Fermi surface are at 300 K, without spin–orbit coupling. The plasma frequency is Drude's, unscreened. All electrons are taken to have one mean free path λ, which isn't calculated. Correlations that make electrons heavier are left out.", "These are the figures of the magnetic order that is given, and can change much with that order.", "The remaining notes are on the crystal's structure and ground state.", "A real form can lie above another if it is made at high pressure or temperature. DFT can also misrank two forms, as r²SCAN puts rutile above anatase, and hcp Co above bcc.", "r²SCAN can give a metal moments that are too large, or that the real one lacks, and can choose the wrong order."], "caution": "The crystal's structure or ground state is in some doubt; see the notes after the results.", "structure": {"cell": {"a": 6.855}, "sites": [["Zr", "8c", 0.25, 0.25, 0.25], ["Ti", "4a", 0, 0, 0], ["Al", "4b", 0.5, 0.5, 0.5]], "relaxed_in": "r²SCAN", "starting_structure": "a calculated one from the Materials Project"}, "values": {"plasma_frequency_eV": 3.37, "rms_fermi_velocity_1e5_m_per_s": 3.34, "resistivity_times_mean_free_path_1e-16_ohm_m2": 15.5, "spin_polarisation_of_current_percent": -35}, "ground_state": {"method": "r²SCAN", "program": "dft", "energy_above_hull_meV_per_atom": 69, "magnetic_order": "ferromagnetic"}, "notes_on_the_results": {"notes": ["The mean plasma frequency is 1.92 eV for the majority spin and 2.77 eV for the minority spin, which add in squares. In these sums the two spins have 0.23 and 0.55 states per eV and atom, with root-mean-square velocities of 3.48 and 3.28 × 10⁵ m/s. With one relaxation time, the current's spin polarisation is 35%, in favour of the minority spin.", "The remaining notes are on the crystal's structure and ground state.", "Another structure of this formula, one from Alexandria in space group P4/mmm, lies 39 meV per atom below the crystal."]}, "run_times": {"this_property": ["r²SCAN single point with band energies, 2 runs (4 atoms, 14×14×14 k-mesh, spin-polarised): 17 s (bands at 45 k-points) and 21 s (bands at 104 k-points) on 4 vCPUs (AMD EPYC).", "r²SCAN single point with band energies (4 atoms, 14×14×14 k-mesh, bands at 320 k-points, spin-polarised): 8 s on 16 vCPUs (AMD EPYC).", "BoltzTraP2, band interpolation and Boltzmann transport, 2 runs (4 atoms, 9 bands): 5 s (104 irreducible k-points) and 6 s (45 irreducible k-points) on 4 vCPUs (AMD EPYC).", "Together these used 5.4 vCPU-minutes."]}}